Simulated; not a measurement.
{"step": "CCHN* → CHC* + N*", "face": "NiAl(110)", "about": "Part of a network of reactions for the thermal atomic layer deposition of NiAl on itself. The slab was cut from the crystal at rev-vdW-DF2's lattice (a = 2.881 Å), and is 6.2 Å thick, with its lowest 50% of atoms held and Al and Ni outermost. In rev-vdW-DF2 it had the lowest surface energy of 8 endings of 5 low-index faces that aren't polar, each in its smallest cell, at chemical potentials midway between those of the film's equilibria with its two neighbouring solids. In rev-vdW-DF2's tests of this slab with Cl, CO and an adatom, a finer k-mesh than the energies' moved an energy of adsorption by up to 0.02 eV (1.2%), a wider cell (where the site was the same) by 0.01 eV (1.1%), and more held layers by 0.04 eV (2.9%), where the percentages are of those energies' mean size.", "method": "Plane-wave PAW DFT in our DFT code. rev-vdW-DF2 made the structures and vibrations, from starts that learned potentials proposed, and r²SCAN+rVV10, optB88-vdW and RPBE are single points on those structures. optB88-vdW is close kin to rev-vdW-DF2, so their agreement shows little, and RPBE has no dispersion, so it binds large fragments too weakly. A star marks what is adsorbed. Each fragment is alone in its cell on a clean face, where a film that grows is crowded and rough. Energies are electronic, with no zero-point energy unless they say so. The slab is Al32Ni32, with its lowest 32 atoms held, in a cell of 0.94 nm² by 22.5 Å, with a dipole correction. Its k-mesh is 2×2 shifted for structures and 3×3 for energies, which are extrapolated from a Gaussian smearing of 0.2 eV. Each energy had a search for lower electronic states. rev-vdW-DF2's also tested for a magnet, and the other methods have spin only where it found one. Wavenumbers are with the slab held still, so by the reduced mass the stretch of a bond to one of its atoms is too low, by up to about half where that atom is much the lighter. Reactants and products are each at their lowest found, and apart, from runs that aren't among those timed here. Atoms count as bonded within 1.22 times the sum of their covalent radii plus 0.1 Å, and hollows of different stacking aren't told apart.", "search": "The learned potential PET-MAD began 18 scans and 40 guesses with the bonds half made, and refined the lowest, which it also tried at 24 other places. Another learned potential climbed from 32 copies of the lowest tops. DFT tried 2 of the lowest paths, and a lower one may exist. Moves between sites and conformers are taken to be faster than the step. One calculator jumped between all these structures, which is the likely cause of any warning on its trajectory's energy.", "known_errors": ["Against 15 barriers of small molecules on Ru, Rh, Ir and NiAl, derived from measurements (three are those of functionals that match molecular beams, one of them RPBE), the mean absolute error was 0.41 eV (46% of the mean size) in rev-vdW-DF2, 0.50 (55%) in r²SCAN+rVV10, 0.35 (39%) in optB88-vdW and 0.16 (18%) in RPBE. On average rev-vdW-DF2 put the 7 from the gas 0.56 eV (77%) too low, the 5 splittings on the surface 0.29 eV (31%) too low and the 3 recombinations 0.28 eV (22%) too high. In rev-vdW-DF2, 29 differences between them of over 0.2 eV (0.87 on average) were 58% off, and 86% had the right sign. So rev-vdW-DF2 missed our pass mark (0.2 eV and 25%, with differences under 50% off and 85% right in sign). RPBE met it. Trends between faces are barely tested. No measured case had a halogen, a precursor or a large ligand, or was on Mo or a silicide.", "A random 162 steps were searched again on PET-MAD alone, about three times as hard and from another seed. In rev-vdW-DF2 its top was over 0.1 eV lower (about 14% of a typical barrier) in 24, and that much higher in 11. Only 10 of the lower ones were converged saddles that lead to the products, and those were at most 0.5 eV lower.", "As a test of the program alone, VASP made r²SCAN+rVV10 single points on the same structures for 1099 steps of smaller fragments without spin. Its barriers differed from our DFT code's by a mean 0.004 eV (0.6% of their mean size), and by at most 0.03."], "outcome": "The top is a saddle that was converged on DFT's forces, with a negative curvature along its mode. DFT relaxations from its two sides gave the structures before and after it. Those could stop at 0.05 eV/Å, so either may be a shelf and no true minimum.", "top_above_the_reactants_eV": {"rev-vdW-DF2": 1.32, "r²SCAN+rVV10": 1.31, "optB88-vdW": 1.3, "RPBE": 1.33, "range": "0.03 eV, 2% of their mean size (0.02 eV without RPBE)"}, "reaction_energy_eV": {"rev-vdW-DF2": -0.05, "r²SCAN+rVV10": -0.23, "optB88-vdW": -0.09, "RPBE": 0.09, "range": "0.32 eV, 278% of their mean size (0.18 eV without RPBE)", "signs": "differ, but only by RPBE's"}, "rates": {"about": "By transition-state theory, at kT/h over the highest in free energy of the top and the two sides, with no tunnelling, diffusion or count of equivalent paths. Where two fragments meet, a constant is per site, and is to be multiplied by both coverages. The adsorbate's atoms vibrate harmonically on a rigid slab, with imaginary modes and those under 50 cm⁻¹ raised to that, which understates the entropy of what is loosely bound.", "°C": [200, 300, 400], "forward": {"rev-vdW-DF2_zero_point_change_to_the_top_eV": -0.1, "rev-vdW-DF2_prefactor_over_the_top_at_300_°C_per_s": "1.8e+13", "log10_rate_constant_per_s": {"rev-vdW-DF2": [0.1, 2.5, 4.2], "r²SCAN+rVV10": [0.2, 2.6, 4.2], "optB88-vdW": [0.4, 2.7, 4.4], "RPBE": [0.0, 2.4, 4.1], "range": [0.4, 0.3, 0.3], "range_without_RPBE": [0.3, 0.2, 0.2]}}, "backward": {"rev-vdW-DF2_zero_point_change_to_the_top_eV": -0.02, "rev-vdW-DF2_prefactor_over_the_top_at_300_°C_per_s": "6.1e+12", "log10_rate_constant_per_s": {"rev-vdW-DF2": [-1.6, 0.9, 2.7], "r²SCAN+rVV10": [-3.4, -0.6, 1.4], "optB88-vdW": [-1.8, 0.8, 2.6], "RPBE": [-0.3, 2.0, 3.7], "range": [3.1, 2.6, 2.3], "range_without_RPBE": [1.8, 1.5, 1.3]}}}, "in_rev-vdW-DF2": {"apart": {"CCHN*": "C to 1 Al and 2 Ni; C to 1 Ni; N to 2 Al and 1 Ni", "CHC*": "C to 1 Al and 2 Ni (×2)", "N*": "N to 3 Al and 2 Ni"}, "along_the_path": {"before": {"eV_against_the_top_on_the_structures_mesh": -1.28, "parting_C2–N4_Å": 1.39, "bonded": "C to 1 Al and 2 Ni; C to 1 Ni; N to 2 Al and 1 Ni"}, "top": {"eV_against_the_top_on_the_structures_mesh": 0.0, "parting_C2–N4_Å": 1.97, "bonded": "C to 2 Al and 2 Ni; C to 1 Al and 1 Ni; N to 2 Al and 1 Ni"}, "after": {"eV_against_the_top_on_the_structures_mesh": -0.85, "parting_C2–N4_Å": 3.27, "bonded": "C to 2 Al and 2 Ni; C to 1 Al and 1 Ni; N to 2 Al and 3 Ni"}}, "at_the_top": {"bonds_to_the_slab_Å": {"C1–Ni(s)": [1.91, 2.04], "C1–Al(s)": [2.13, 2.26], "C2–Ni(s)": [1.95], "C2–Al(s)": [2.4], "N4–Al(s)": [1.86, 1.86], "N4–Ni(s)": [1.97]}, "own_bonds_Å": {"C1–C2": 1.35, "C2–H3": 1.09}, "bader_charge_e": -2.72, "bader_charges_e": {"C1": -1.01, "C2": -0.17, "H3": 0.13, "N4": -1.66}, "work_function_eV": {"clean": 4.89, "with_it": 4.68}, "d_band_centre_of_the_bonded_atoms_when_clean_eV": -1.53, "largest_move_of_a_slab_atom_Å": 0.35, "wavenumbers_cm-1": "435i 217 341 352 377 407 466 604 722 922 1336 3138", "structure_Å": "C1 0.00 0.00 0.93; C2 -0.09 -1.21 1.53; H3 -0.29 -1.60 2.53; N4 1.18 -2.58 0.93; Al(s) -1.59 1.13 0.07; Al(s) 1.78 -1.07 0.03; Ni(s) 1.01 1.31 -0.04; Ni(s) -1.11 -1.34 -0.13; Al(s) -0.07 -3.67 0.08; Ni(s) 2.57 -3.55 -0.07"}}, "run_times": ["a search for a fragment's poses with the learned potential PET-MAD (68 atoms): 338 s on 16 vCPUs (AMD EPYC).", "a search for a step's saddles with the learned potential PET-MAD (68 atoms): 240 s on 16 vCPUs (AMD EPYC).", "rev-vdW-DF2 search for a saddle and its ends in our DFT code, with the learned potential PET-MAD choosing the steps, 2 runs (68 atoms): 330 to 433 s each on 16 vCPUs (AMD EPYC).", "rev-vdW-DF2 relaxation of a slab in our DFT code (64 atoms): 23 s on 16 vCPUs (AMD EPYC).", "rev-vdW-DF2 single point on a slab in our DFT code, with a search for lower electronic states, 3 runs (64 to 68 atoms): 11 to 226 s each on 16 vCPUs (AMD EPYC).", "r²SCAN+rVV10 single point on a slab in our DFT code, with a search for lower electronic states, 2 runs (64 to 68 atoms): 71 to 139 s each on 16 vCPUs (AMD EPYC).", "optB88-vdW single point on a slab in our DFT code, with a search for lower electronic states, 2 runs (64 to 68 atoms): 18 to 51 s each on 16 vCPUs (AMD EPYC).", "RPBE single point on a slab in our DFT code, with a search for lower electronic states, 2 runs (64 to 68 atoms): 17 to 27 s each on 16 vCPUs (AMD EPYC).", "searches for saddles and their ends with a learned potential, and not DFT (68 atoms): 24 s on one shared H100.", "rev-vdW-DF2 force constants of an adsorbate by finite differences in our DFT code (68 atoms): 294 s on 16 vCPUs (AMD EPYC)."]}